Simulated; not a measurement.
{"formula": "CaMg2Ge2", "space_group": "P4/nmm", "property": "relaxed structure and formation energy", "method": {"name": "r²SCAN", "program": "dft", "known_error": "On alloys and other crystals with few anions or none in our tests, it missed measured formation enthalpies by 0.05 eV per atom and volumes by 1.5% on average. Its competing phases and elements may have used any of our builds. Put on one zero, their energies agreed within 0.13 meV per atom in nine of ten, but about one magnetic run in fifty ended in another state."}, "notes": ["A learned potential took the relaxation's first steps, and DFT finished it. No distortion of lower symmetry was looked for, except any that an order of spins or orbitals brings, so the crystal may be unstable against one.", "The hull is built from a list of measured and predicted phases of these elements, in the same method. Most of those were relaxed by a learned potential and then loosely by DFT, which in a few left the potential's cell as it was.", "The states at the Fermi level are averaged over about 0.1 eV.", "A label such as Mg1 counts that element's sites, in the structure's order.", "The formation energy is relative to fcc Ca, hcp Mg and diamond Ge."], "values": {"formation_energy_eV_per_atom": -0.418, "energy_above_hull_meV_per_atom": 98, "cohesive_energy_eV_per_atom": 3.07, "band_gap_eV": 0.0, "states_at_fermi_level_per_eV_per_atom": 0.25, "unenhanced_sommerfeld_coefficient_mJ_per_K2_per_mol_of_atoms": 0.58, "density_g_per_cm3": 3.48, "volume_Å3_per_atom": 22.31, "magnetic_order": "none", "dimensions_of_bonding": 3, "is_polar": false, "nearest_neighbours_Å": {"Mg–Ge": 2.55, "Ca–Mg": 3.38}, "neighbours": {"Ca": "8 Mg (4 at 3.38 and 4 at 3.66 Å) and 8 Ge (4 at 3.42 and 4 at 3.51 Å)", "Mg1": "4 Ge at 2.73 Å, 4 Mg at 3.15 Å and 4 Ca at 3.66 Å", "Mg2": "5 Ge (1 at 2.55 and 4 at 2.68 Å) and 4 Ca at 3.38 Å", "Ge1": "4 Mg at 2.68 Å, 4 Ge at 3.15 Å and 4 Ca at 3.51 Å [distorted cuboctahedron]", "Ge2": "5 Mg (1 at 2.55 and 4 at 2.73 Å) and 4 Ca at 3.42 Å"}, "lowest_mixture_of_other_formulas": [{"formula": "Mg2Ge", "space_group": "Fm-3m", "share_of_atoms": 0.4, "formation_energy_eV_per_atom": -0.351, "structure_is_from": "the Materials Project"}, {"formula": "CaMgGe", "space_group": "Pnma", "share_of_atoms": 0.4, "formation_energy_eV_per_atom": -0.661, "structure_is_from": "the Materials Project"}, {"formula": "CaGe2", "space_group": "R-3m", "share_of_atoms": 0.2, "formation_energy_eV_per_atom": -0.56, "structure_is_from": "the Materials Project"}], "energy_above_that_mixture_meV_per_atom": 98}, "structure": {"origin_choice": 2, "cell": {"a": 4.452, "c": 11.256}, "sites": [["Ca", "2c", 0.25, 0.25, 0.2584], ["Mg", "2a", 0.75, 0.25, 0], ["Mg", "2c", 0.25, 0.25, 0.6331], ["Ge", "2b", 0.75, 0.25, 0.5], ["Ge", "2c", 0.25, 0.25, 0.8597]], "relaxed_in": "r²SCAN", "before_relaxation": {"source": "a calculated one from the Open Quantum Materials Database", "space_group": "P4/nmm", "origin_choice": 2, "cell": {"a": 4.456, "c": 11.415}, "sites": [["Ca", "2c", 0.25, 0.25, 0.2523], ["Mg", "2a", 0.75, 0.25, 0], ["Mg", "2c", 0.25, 0.25, 0.6352], ["Ge", "2b", 0.75, 0.25, 0.5], ["Ge", "2c", 0.25, 0.25, 0.8599]]}}, "notes_on_the_results": {"notes": ["Another structure of this formula, one built by analogy with a form of CaZn₂Ge₂, in space group I4/mmm, lies 54 meV per atom below the crystal. That structure has a formation energy of −0.472 eV per atom and 22.1 Å³ per atom, and is listed with 5 atoms in its primitive cell. On its own mesh of k-points, that structure's gap is zero in r²SCAN.", "No moments survive from a start with parallel spins.", "It has no gap, as the valence and conduction bands overlap, by at least 0.50 eV."]}, "run_times": {"relaxation_and_ground_state": ["The learned potential PET-MAD, first guess at the structure, which DFT may not use (10 atoms): 10 s on 4 vCPUs (AMD EPYC).", "r²SCAN single point, 4 runs (10 atoms): from 11 s (144 k-points, light settings) to 15 s (144 k-points, spin-polarised, light settings) on 4 vCPUs (Intel Xeon), summing to 53 s.", "r²SCAN relaxation (10 atoms, 196 k-points, 5 steps): 4 s on 16 vCPUs (AMD EPYC).", "r²SCAN single point with band energies, 2 runs (10 atoms, 196 k-points): 7 s (bands at 335 k-points) and 12 s (bands at 121 k-points) on 16 vCPUs.", "r²SCAN single point with band energies, 2 runs (10 atoms, 196 k-points): 15 s (bands at 27 k-points) and 19 s (bands at 39 k-points) on 4 vCPUs (Intel Xeon).", "Together these used 13 vCPU-minutes."]}}